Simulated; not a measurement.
{"series": "CH3N(CH2)NH2* + O* → CH3N(CH)NH2* + OH*, on the clean faces of conductors", "what_changes": "the face", "about": "These values are gathered from the members' own records, and the series may have further members that aren't given here. A pair of members is compared in the methods that have both. The methods disagree on it if two put it in opposite orders, each by more than any stated margin, and it's otherwise too close to tell if one is within that margin. Signs are counted likewise. A percentage is null where the mean size is within the margin. Agreement between methods doesn't show that they're right.", "quantities": [{"quantity": "the reaction's energy, in eV", "methods_and_checks": ["Plane-wave PAW DFT. rev-vdW-DF2 made the structures and vibrations, from starts that learned potentials proposed, and r²SCAN+rVV10, optB88-vdW and RPBE are single points on those structures. optB88-vdW is close kin to rev-vdW-DF2, so their agreement shows little, and RPBE has no dispersion, so it binds large fragments too weakly. A star marks what is adsorbed. Each fragment is alone in its cell on a clean face, where a film that grows is crowded and rough. Energies are electronic, with no zero-point energy unless they say so. Against 9 binding energies of H, O and small molecules on Ru, Rh and Ir, derived from measurements, the mean absolute error was 0.33 eV (29% of the mean size) in rev-vdW-DF2, 0.49 (43%) in r²SCAN+rVV10, 0.33 (29%) in optB88-vdW and 0.29 (25%) in RPBE. In rev-vdW-DF2, all of them were too strong. RPBE's error is mostly that of NH₃ and two alkanes, which it binds too weakly or not at all. In rev-vdW-DF2, 7 differences between them of over 0.2 eV (0.61 on average) were 25% off, and 100% had the right sign. So rev-vdW-DF2 missed our pass mark (0.2 eV and 25%, with differences under 50% off and 85% right in sign). Trends between faces are barely tested. No measured case had a halogen, a precursor or a large ligand, or was on Mo or a compound."], "members": [{"member": "Ru(0001)", "rev-vdW-DF2": 0.56, "r²SCAN+rVV10": 0.62, "optB88-vdW": 0.6, "RPBE": 0.57}, {"member": "W(110)", "rev-vdW-DF2": 0.57, "r²SCAN+rVV10": 0.58, "optB88-vdW": 0.61, "RPBE": 0.59}], "agreement": {"margin": 0.05, "all methods but RPBE": {"on_each_member's_sign": {"agree": 2, "disagree": 0}, "on_each_pair's_order": {"agree": 0, "disagree": 0, "too_close_to_tell": 1}}, "all methods": {"on_each_member's_sign": {"agree": 2, "disagree": 0}, "on_each_pair's_order": {"agree": 0, "disagree": 0, "too_close_to_tell": 1}}, "r²SCAN+rVV10 against rev-vdW-DF2": {"on_each_member's_sign": {"agree": 2, "disagree": 0}, "on_each_pair's_order": {"agree": 0, "disagree": 0, "too_close_to_tell": 1}, "mean_difference": 0.035, "mean_absolute_difference_as_percent_of_the_mean_size": 6.2, "mean_absolute_difference_in_changes_between_members_as_percent_of_their_mean_size": null}, "optB88-vdW against rev-vdW-DF2": {"on_each_member's_sign": {"agree": 2, "disagree": 0}, "on_each_pair's_order": {"agree": 0, "disagree": 0, "too_close_to_tell": 1}, "mean_difference": 0.04, "mean_absolute_difference_as_percent_of_the_mean_size": 7.1, "mean_absolute_difference_in_changes_between_members_as_percent_of_their_mean_size": null}, "RPBE against rev-vdW-DF2": {"on_each_member's_sign": {"agree": 2, "disagree": 0}, "on_each_pair's_order": {"agree": 0, "disagree": 0, "too_close_to_tell": 1}, "mean_difference": 0.015, "mean_absolute_difference_as_percent_of_the_mean_size": 2.7, "mean_absolute_difference_in_changes_between_members_as_percent_of_their_mean_size": null}}}, {"quantity": "the barrier, as the rise from the reactants to the highest of them, the top and the products, in eV", "methods_and_checks": ["Plane-wave PAW DFT. rev-vdW-DF2 made the structures and vibrations, from starts that learned potentials proposed, and r²SCAN+rVV10, optB88-vdW and RPBE are single points on those structures. optB88-vdW is close kin to rev-vdW-DF2, so their agreement shows little, and RPBE has no dispersion, so it binds large fragments too weakly. A star marks what is adsorbed. Each fragment is alone in its cell on a clean face, where a film that grows is crowded and rough. Energies are electronic, with no zero-point energy unless they say so. Against 15 barriers of small molecules on Ru, Rh, Ir and NiAl, derived from measurements (three are those of functionals that match molecular beams, one of them RPBE), the mean absolute error was 0.41 eV (46% of the mean size) in rev-vdW-DF2, 0.50 (55%) in r²SCAN+rVV10, 0.35 (39%) in optB88-vdW and 0.16 (18%) in RPBE. On average rev-vdW-DF2 put the 7 from the gas 0.56 eV (77%) too low, the 5 splittings on the surface 0.29 eV (31%) too low and the 3 recombinations 0.28 eV (22%) too high. In rev-vdW-DF2, 29 differences between them of over 0.2 eV (0.87 on average) were 58% off, and 86% had the right sign. So rev-vdW-DF2 missed our pass mark (0.2 eV and 25%, with differences under 50% off and 85% right in sign). RPBE met it. Trends between faces are barely tested. No measured case had a halogen, a precursor or a large ligand, or was on Mo or a silicide."], "members": [{"member": "Ru(0001)", "rev-vdW-DF2": 1.56, "r²SCAN+rVV10": 1.65, "optB88-vdW": 1.65, "RPBE": 1.62}, {"member": "W(110)", "rev-vdW-DF2": 1.3, "r²SCAN+rVV10": 1.4, "optB88-vdW": 1.35, "RPBE": 1.36}], "agreement": {"margin": 0.05, "all methods but RPBE": {"on_each_member's_sign": {"agree": 2, "disagree": 0}, "on_each_pair's_order": {"agree": 1, "disagree": 0}}, "all methods": {"on_each_member's_sign": {"agree": 2, "disagree": 0}, "on_each_pair's_order": {"agree": 1, "disagree": 0}}, "r²SCAN+rVV10 against rev-vdW-DF2": {"on_each_member's_sign": {"agree": 2, "disagree": 0}, "on_each_pair's_order": {"agree": 1, "disagree": 0}, "mean_difference": 0.095, "mean_absolute_difference_as_percent_of_the_mean_size": 6.6, "mean_absolute_difference_in_changes_between_members_as_percent_of_their_mean_size": 3.8}, "optB88-vdW against rev-vdW-DF2": {"on_each_member's_sign": {"agree": 2, "disagree": 0}, "on_each_pair's_order": {"agree": 1, "disagree": 0}, "mean_difference": 0.07, "mean_absolute_difference_as_percent_of_the_mean_size": 4.9, "mean_absolute_difference_in_changes_between_members_as_percent_of_their_mean_size": 15.4}, "RPBE against rev-vdW-DF2": {"on_each_member's_sign": {"agree": 2, "disagree": 0}, "on_each_pair's_order": {"agree": 1, "disagree": 0}, "mean_difference": 0.06, "mean_absolute_difference_as_percent_of_the_mean_size": 4.2, "mean_absolute_difference_in_changes_between_members_as_percent_of_their_mean_size": 0.0}}}]}